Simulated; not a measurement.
{"formula": "MgCdS2", "space_group": "P-4m2", "property": "Raman spectrum", "method": {"name": "harmonic modes at Γ, from force constants, Born charges and Raman tensors by perturbation theory in r²SCAN, with Placzek's formula for a powder's areas at 532 nm and 300 K, off resonance", "program": "The DFT code, with our own scripts for the modes, their symmetries and their areas", "known_error": "In our tests on 40 insulators, half of 110 measured Raman lines were met within 1.4%, and nine in ten within 7%; the line of largest area was the one that is measured strongest in 8 of 10 crystals (whose spectra we took from memory), and no efficiency was set against a measured one."}, "notes": ["Strongest means of largest area. Widths aren't calculated, and a narrow line may stand taller.", "Stability away from Γ wasn't calculated.", "The remaining notes are on the crystal's structure and ground state.", "The gap in r²SCAN is typically 20 to 30% too narrow, by our tests."], "caution": "Some of these results are doubtful; see the notes after them.", "values": {"lines_allowed_by_symmetry": 6, "strongest_line_cm-1": 87, "strongest_line_percent_of_area": 80, "strongest_line_efficiency_1e-9_per_cm_per_sr": 230, "total_efficiency_1e-9_per_cm_per_sr": 290, "lines": [{"frequency_cm-1": 87, "symmetry": "E", "area_percent_of_strongest": 100, "kinetic_energy_and_motion": "S 38%, Mg 32%, Cd 30%"}, {"frequency_cm-1": 202, "symmetry": "B2", "area_percent_of_strongest": 2, "kinetic_energy_and_motion": "Cd 44%, S 42%; stretches Cd–S"}, {"frequency_cm-1": 252, "symmetry": "E", "area_percent_of_strongest": 2, "kinetic_energy_and_motion": "S 84%; stretches Cd–S"}, {"frequency_cm-1": 288, "symmetry": "A1", "area_percent_of_strongest": 20, "kinetic_energy_and_motion": "S 100%; stretches Cd–S"}, {"frequency_cm-1": 324, "symmetry": "B2", "area_percent_of_strongest": "<1", "kinetic_energy_and_motion": "Mg 74%, S 26%; stretches Mg–S"}, {"frequency_cm-1": 339, "symmetry": "E", "area_percent_of_strongest": "<1", "kinetic_energy_and_motion": "Mg 54%, S 46%; stretches Mg–S"}], "optical_modes_by_where_symmetry_allows_them": {"Raman": "A1", "Raman and infrared": "2B2 + 3E"}, "mean_electronic_permittivity": 4.52}, "structure": {"cell": {"a": 4.087, "c": 5.743}, "sites": [["Mg", "1a", 0, 0, 0], ["Cd", "1c", 0.5, 0.5, 0.5], ["S", "2g", 0, 0.5, 0.2367]], "relaxed_in": "r²SCAN", "starting_structure": "a calculated one from the Alexandria database"}, "ground_state": {"method": "r²SCAN", "program": "dft", "energy_above_hull_meV_per_atom": 17, "magnetic_order": "none"}, "notes_on_the_results": {"notes": ["With a least direct gap of only 2.63 eV in r²SCAN, the Raman strengths are rough, and in our test a gap of 1.2 eV gave ZnO the wrong strongest line. They grow fast as a gap narrows, so any error in the gap shows in them, and a laser of 2.33 eV that is near the real gap, or above it, gives other strengths, by resonance.", "Polar modes are given at their transverse frequencies, with only the Raman area that is scattered within about 15 cm⁻¹ of those. Their longitudinal and oblique waves scatter at other frequencies, up to 389 cm⁻¹, and are left out of the lines, the total and the shares.", "The remaining notes are on the crystal's structure and ground state.", "Learned potentials relaxed some other structures of this formula and put them higher, and DFT didn't calculate them, so one may still be lower."]}, "run_times": {"this_property": ["r²SCAN DFPT Γ-point phonons, permittivity and Born charges with their ground state (4 atoms, 150 k-points, further k-points of its own for the field's response): 4 s on one H100 GPU.", "r²SCAN DFPT Raman tensors and χ⁽²⁾ with their ground state (4 atoms, 144 k-points, 700-point k-mesh for the density and further k-points of its own for the field's response): 31 s on 16 vCPUs (AMD EPYC).", "Together these used 8.3 vCPU-minutes and 4 s of an H100."]}}